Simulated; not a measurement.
{"formula": "LaCu5Si3", "space_group": "Cmcm", "property": "optical response and colour of a metal", "method": {"name": "r²SCAN", "program": "dft", "known_error": "In our tests on 21 metals, its reflectance near 633 nm missed the measured one by 4 percentage points in the median, but by 19 to 28 in copper, TiN and AuAl₂, and in an earlier test by 38 in VN."}, "notes": ["The spectrum is that of independent particles, without local fields or spin–orbit coupling. The free electrons' damping isn't calculated, but taken as 0.1 eV. The transitions between bands are smeared by 0.1 eV, and their lifetimes, which would smooth peaks and dips, are left out.", "A reflectance is a flat surface's at normal incidence, and the colour is that of its mirror reflection in daylight. They and ε are means over polarisations. The film is free-standing and has that mean ε, and the sunlight is AM1.5G. The sphere is far smaller than the wavelength, and a value for a range is a mean over photon energy.", "r²SCAN puts the filled d bands of Cu too high, so any transitions from them begin too low, in a true metal by some tenths of an eV. r²SCAN misplaces the f levels of La, so the transitions from or to them are unreliable.", "The lowest plasmon is taken as the first energy at which ε₁ rises through zero with an ε₂ under 2, or under 5 if that zero is sharp. The strongest peak of energy loss can lie far higher. Over 8 eV ε₁ often grazes zero, so the plasmon can be many eV wide, and another zero could have counted. Its energy hasn't been tested against measurement."], "values": {"unscreened_plasma_energy_of_free_electrons_eV": 3.75, "least_unscreened_plasma_energy_over_polarisations_eV": 2.9, "polarisation_of_plasmon_and_onset": "along a", "lowest_plasmon_eV": 15.52, "interband_onset_eV": null, "reflectance_percent": {"450 nm": 50, "550 nm": 56, "633 nm": 54, "650 nm": 55}, "permittivity_at_633_nm": {"ε1": -0.57, "ε2": 19}, "interband_ε2": {"0.5 eV": 58, "0.75 eV": 46, "1 eV": 43, "1.25 eV": 35, "1.5 eV": 24, "2 eV": 19, "3 eV": 12, "5 eV": 8.8}, "plasmonic_quality_−ε1/ε2_at_633_nm": 0.03, "colour_CIELAB": {"L*": 79, "a*": -2, "b*": 5, "C*": 5}, "sunlight_absorbed_by_an_opaque_piece_percent": 40, "daylight_through_a_10_nm_film_percent": 24, "width_of_hyperbolic_range_eV": 0.0, "absorption_of_a_small_sphere_in_water_um2_per_um3": {"400 to 700 nm": 18, "700 to 1350 nm": 5.0}, "mean_interband_ε2_from_800_to_2500_nm": 40}, "structure": {"cell": {"a": 3.847, "b": 11.991, "c": 11.832}, "sites": [["La", "4c", 0, 0.1672, 0.25], ["Cu", "4a", 0, 0, 0], ["Cu", "8f", 0, 0.1936, 0.5619], ["Cu", "8f", 0, 0.4462, 0.1487], ["Si", "4c", 0, 0.8826, 0.25], ["Si", "8f", 0, 0.3856, 0.5424]], "relaxed_in": "r²SCAN", "starting_structure": "a calculated one from the Alexandria database"}, "ground_state": {"method": "r²SCAN", "program": "dft", "energy_above_hull_meV_per_atom": 50, "magnetic_order": "none"}, "notes_on_the_results": {"notes": ["The free electrons' plasma energy is 3.75 eV (4.8 along a, 2.9 along b and 3.3 along c). The plasmon is given for light polarised along a, where the crystal conducts best. That polarisation's ε₁ first rises through zero at 4.12 eV, but with an ε₂ of 8.9 that is too damped to count as a plasmon. The lowest zero that is sharp, or has little loss, is the plasmon at 15.52 eV.", "For light polarised along a, the ε₂ of the transitions between bands is already over 1 at 0.3 eV, the lowest energy that is looked at, so no onset is given. A clear window, in which it stays under 1 just above the plasmon, is looked for only where the plasmon lies under 5 eV.", "At 633 nm, by axis, ε is −4.0 + 17i along a, −2.2 + 18i along b and 4.4 + 22i along c. Depending on the polarisation, it reflects 56% along a, 55% along b and 53% along c, a contrast of 3 points.", "The absorption of a small sphere of it in water has no strong, clear peak between 0.5 and 5 eV, but rises to 57 μm² per μm³ by 5 eV. The sphere's plasmon needs ε₁ near −3.5 and a small ε₂.", "From 3.90 eV to 4.61 eV, ε₁ is negative for one polarisation and positive for another, and that is the widest of several such stretches. But to count as hyperbolic it has to be larger in size than ε₂ in both, and no such range is 0.05 eV wide. Within that stretch it comes nearest at 4.44 eV, where ε is 0.86 + 9.5i along a, −0.71 + 9.0i along b and −2.2 + 10i along c."]}, "run_times": {"this_property": ["r²SCAN single point with independent-particle optics (18 atoms, 240 k-points, 120-point k-mesh for the optics, 227 bands, k·p interpolation between the k-points): 67 s on 16 vCPUs (AMD EPYC)."]}}